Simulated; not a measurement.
{"formula": "ZnMn2O4", "space_group": "I4_1/amd", "property": "orbital make-up of the electronic states", "method": {"name": "r²SCAN+U (U = 1.7 eV on Mn), with Löwdin's projections of the states", "program": "our DFT code", "known_error": "In our tests on eleven compounds of Cr to Ni, VASP's U, which acts on other orbitals than our DFT code's, gave the d states 1 to 9 points more of the valence edge, in one made the lowest empty state another band's, and moved the d states' centre up by up to 0.4 eV and the anion's p down by up to 0.6 in the five where those were compared, while another choice of orbitals often changes a share by 10 to 60% of itself."}, "notes": ["Our DFT code projects the states on free atoms' orbitals, made orthogonal by Löwdin's method, and our own script averages over energy, so counts and shares are approximate.", "A shell's centre is the mean energy of the middle 80% of its filled states, over all its element's atoms, and its marks are the means around their 10% and 90% points. Its count includes its share of the bonds, so a formally empty shell has one too.", "What a shell has below the lowest energy that is counted, as in the 2s bands of N, O and F, is left out, so its count can be short.", "In our tests against measurement (in arXiv:1505.05245 and arXiv:2007.11150), r²SCAN put the d states of Zn and Cd 1.6 to 3.2 eV too high.", "Energies are from the valence-band top, and states are counted down to −12 eV, or −17 for Zn 3d. A shell may have gaps between its marks, so its centre is a mean and needn't be a level. Weight in a distant band can pull a mark far out, and the centre too.", "The U lowers the filled states of the shell that it acts on and raises the empty ones, so these figures depend on its size.", "The shares of the highest filled and the lowest empty state are means over any states that are degenerate with them. Those within 0.3 eV can differ, since a flatter band nearby can outweigh that state.", "The rest of the states lies in shells that aren't named, such as most elements' outer s, or in no orbital, as between the atoms. Most metals' empty p shells aren't projected on, so their neighbours' counts and shares take in part of that weight.", "The remaining notes are on the crystal's structure and ground state.", "In our tests on oxides, the gap in r²SCAN with a U missed measured ones by 0.5 eV on average, and was about as often too wide as too narrow.", "r²SCAN+U can choose the wrong magnetic order, or give one to a crystal that really has none."], "caution": "The crystal's structure or ground state is in some doubt; see the notes after the results.", "structure": {"origin_choice": 2, "cell": {"a": 5.721, "c": 9.265}, "sites": [["Zn", "4a", 0, 0.75, 0.125], ["Mn", "8d", 0, 0, 0.5], ["O", "16h", 0, 0.0237, 0.2546]], "relaxed_in": "r²SCAN+U (U = 1.7 eV on Mn)", "starting_structure": "a measured one from the Crystallography Open Database"}, "values": {"filled_shells": {"Zn 3d": {"electrons_per_atom": 9.9, "centre_eV": -5.29, "lower_mark_eV": -6.3, "upper_mark_eV": -3.1}, "Mn 3d": {"electrons_per_atom": 4.9, "centre_eV": -3.71, "lower_mark_eV": -6.2, "upper_mark_eV": -1.1}, "O 2p": {"electrons_per_atom": 5.2, "centre_eV": -3.79, "lower_mark_eV": -6.3, "upper_mark_eV": -1.5}}, "shares_within_0.3_eV_of_the_valence_band_top_percent": {"O 2p": 53, "Mn 3d": 41, "Zn 3d": 2, "the rest": 4}, "shares_within_0.3_eV_of_the_conduction_band_bottom_percent": {"Mn 3d": 55, "O 2p": 33, "Zn 3d": 1, "the rest": 11}, "shares_of_the_highest_filled_state_percent": {"O 2p": 58, "Mn 3d": 38, "Zn 3d": 2, "the rest": 3}, "shares_of_the_lowest_empty_state_percent": {"Mn 3d": 55, "O 2p": 30, "Zn 3d": 1, "the rest": 15}}, "ground_state": {"method": "r²SCAN+U", "program": "our DFT code", "energy_above_hull_meV_per_atom": 0, "magnetic_order": "antiferromagnetic"}, "notes_on_the_results": {"notes": ["The remaining notes are on the crystal's structure and ground state.", "In its magnetic order, a distortion strains the crystal by up to 0.4%, which is averaged out in the structure that is given.", "The electrons with a U may settle in several states, and this is the lowest that a search found in this cell."]}, "run_times": {"this_property": ["Our DFT code, r²SCAN+U single point with density of states (14 atoms, 6×6×6 k-mesh, 12×12×12 k-mesh for the density of states, spin-polarised): 90 s on 16 vCPUs (AMD EPYC)."]}}